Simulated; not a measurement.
{"formula": "U2ZrS5", "space_group": "Pnma", "property": "band gap", "method": {"name": "HSE06, without phonons or spin–orbit coupling", "program": "dft", "known_error": "We have no test on such magnets, and in our tests on four magnetic dioxides of actinides HSE06 missed the measured gap by 0.3 eV on average."}, "notes": ["HSE06 with spin–orbit coupling isn't set up here for magnets.", "Spin–orbit coupling, which is left out, splits a partly filled f shell, and may change this gap markedly.", "The remaining notes are on the crystal's structure and ground state.", "A partly filled 5f shell has several states in r²SCAN, and a calculation can end in one that is up to 0.1 eV per atom above the lowest, with another gap and another ranking of the magnetic orders.", "The ground state's moments on uranium are the spins alone, without the orbital moments that spin–orbit coupling brings. The real moments on uranium, and their order, may be quite different, or they may vanish.", "r²SCAN puts the filled 5f levels of uranium too high and the empty ones too low, which can close a gap, and then makes its magnetic order unreliable.", "r²SCAN can give a metal moments that are too large, or that the real one lacks, and can choose the wrong order."], "caution": "The crystal's structure or ground state is in some doubt; see the notes after the results.", "values": {"band_gap_eV": 0.1, "gap_type": "direct", "valence_top_at": "Γ", "conduction_bottom_at": "Γ", "least_direct_gap_eV": 0.1, "band_gap_with_spin_orbit_eV": null}, "structure": {"cell": {"a": 11.658, "b": 7.863, "c": 7.397}, "sites": [["U", "8d", 0.1783, 0.0006, 0.03], ["Zr", "4c", 0.4945, 0.25, 0.0766], ["S", "4c", 0.2075, 0.25, 0.3167], ["S", "4c", 0.3168, 0.25, 0.8401], ["S", "4c", 0.4973, 0.25, 0.4463], ["S", "8d", 0.0885, 0.0367, 0.6647]], "relaxed_in": "r²SCAN", "starting_structure": "a calculated one from the Materials Project"}, "ground_state": {"method": "r²SCAN", "program": "dft", "energy_above_hull_meV_per_atom": 0, "band_gap_eV": 0.0, "band_gap_with_spin_orbit_eV": 0.0, "magnetic_order": "ferromagnetic", "kind_of_order_is_decided_in_this_method": false}, "notes_on_the_results": {"notes": ["Both edges belong to the majority spin.", "The remaining notes are on the crystal's structure and ground state.", "The magnetic order is undecided, since the lowest states are too close to rank with confidence.", "The ground state's bands, in r²SCAN, touch or overlap only slightly, and that functional can close a real gap.", "Spin–orbit coupling takes the ground state's density of states at the Fermi level from 0.09 to 0.14 per eV per atom."]}, "run_times": {"this_property": ["HSE06 single point with band energies, 4 runs (32 atoms, 24 k-points, spin-polarised): from 44 min (bands at 6 k-points) to 62 min (bands at 4 k-points) on 32 vCPUs (AMD EPYC), summing to 3.7 h.", "PBEsol+U single point, with its SCF unconverged (32 atoms, 4 k-points, spin-polarised): 3.1 min on 4 vCPUs (AMD EPYC).", "PBEsol+U single point, 2 runs (32 atoms, 4 k-points, spin-polarised): 58 s to 14 min each on 4 vCPUs (AMD EPYC).", "PBEsol+U search for the lowest filling of the orbitals (32 atoms, 4 k-points, spin-polarised, light settings): 8.1 min on 4 vCPUs (AMD EPYC).", "Together these used 120 vCPU-hours."]}}